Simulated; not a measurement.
{"formula": "Na2PuHfS4", "space_group": "P2/m", "property": "relaxed structure and formation energy", "method": {"name": "r²SCAN", "program": "dft", "known_error": "On compounds of Pa to Cm in our tests, with or without rVV10, it missed over 50 measured formation enthalpies by 0.07 to 0.08 eV per atom and 147 volumes by 2.2% on average."}, "notes": ["A learned potential took the relaxation's first steps, and DFT finished it. No distortion of lower symmetry was looked for, except any that an order of spins or orbitals brings, so the crystal may be unstable against one.", "The values with spin–orbit coupling rest on a further run, with no atom moved and the spins started along c. All the others leave it out. With Pa to Cm we haven't tested the coupling's effect on the formation energy against measurement, and it can differ much between functionals and between programs.", "The hull is built from a list of measured and predicted phases of these elements, in the same method. Most of those were relaxed by a learned potential and then loosely by DFT, which in a few left the potential's cell as it was.", "In our tests the cohesive energies of 22 transition metals missed by 0.4 eV per atom on average, and a compound carries its elements' errors in proportion.", "In our tests the cohesive energies of Th to Cm missed by up to 1 eV per atom.", "The density takes Pu's mass number as 244.", "The states at the Fermi level are averaged over about 0.1 eV.", "A label such as Na1 counts that element's sites, in the structure's order.", "Our list of phases has no other structure of this formula, so none was compared.", "A partly filled 5f shell has several states in r²SCAN, and a calculation can end in one that is up to 0.1 eV per atom above the lowest, with another gap and another ranking of the magnetic orders. In our tests, r²SCAN's volumes for metals with moments on plutonium ran from 6% too small to 10% too large.", "The moments on plutonium are the spins alone, without the orbital moment, which opposes the spin and is usually as large or larger. The real moments on plutonium, and their order, may be quite different, and in many such metals they vanish. With five 5f electrons plutonium's real moment is about 1 μB at most, and with six it is zero, so a larger spin here doesn't mean a larger real moment.", "Plutonium has no stable isotope, so this crystal is radioactive.", "DFT can miss strong correlation in the 5f bands of plutonium, so the real states at the Fermi level may be quite different.", "r²SCAN can give a metal moments that are too large, or that the real one lacks, and can choose the wrong order."], "caution": "Some of these results are doubtful; see the notes after them.", "values": {"formation_energy_eV_per_atom": -1.789, "energy_above_hull_meV_per_atom": 47, "cohesive_energy_eV_per_atom": 4.73, "band_gap_eV": 0.0, "states_at_fermi_level_per_eV_per_atom": 0.3, "unenhanced_sommerfeld_coefficient_mJ_per_K2_per_mol_of_atoms": 0.71, "density_g_per_cm3": 5.74, "volume_Å3_per_atom": 21.59, "magnetic_order": "antiferromagnetic", "kind_of_order_is_decided_in_this_method": true, "net_moment_μB_per_formula_unit": 0.0, "formation_energy_with_spin_orbit_eV_per_atom": -1.771, "band_gap_with_spin_orbit_eV": 0.0, "states_at_fermi_level_with_spin_orbit_per_eV_per_atom": 0.68, "dimensions_of_bonding": 3, "is_polar": false, "nearest_neighbours_Å": {"Hf–S": 2.57, "Pu–S": 2.78, "Na–S": 2.8}, "neighbours": {"Na1": "6 S (4 at 2.95 and 2 at 3.01 Å) [NaS₆ octahedron, angles 81 to 99°]", "Na2": "6 S (4 at 2.80 and 2 at 2.81 Å) [NaS₆ octahedron, angles 81 to 99°]", "Pu": "6 S (4 at 2.78 and 2 at 2.79 Å) [PuS₆ octahedron, angles 83 to 97°]", "Hf": "6 S (2 at 2.57 and 4 at 2.62 Å) [HfS₆ octahedron, angles 86 to 94°]", "S1": "1 Hf at 2.57 Å, 2 Pu at 2.78 Å and 3 Na (2 at 2.80 and 1 at 3.01 Å)", "S2": "2 Hf at 2.62 Å, 1 Pu at 2.79 Å and 3 Na (1 at 2.81 and 2 at 2.95 Å)"}, "shortest_distances_of_other_pairs_Å": {"Na–Na": 3.83, "Pu–Pu": 3.83, "Hf–Hf": 3.83, "Pu–Hf": 3.9, "Na–Pu": 3.98, "Na–Hf": 3.98}, "lowest_mixture_of_other_formulas": [{"formula": "Na2HfS3", "space_group": "C2/m", "share_of_atoms": 0.75, "formation_energy_eV_per_atom": -1.72, "structure_is_by_analogy": true}, {"formula": "PuS", "space_group": "R-3m", "share_of_atoms": 0.25, "formation_energy_eV_per_atom": -2.183, "structure_is_from": "the Materials Project"}], "energy_above_that_mixture_meV_per_atom": 47}, "structure": {"cell": {"a": 6.793, "b": 3.83, "c": 6.988, "beta": 108.25}, "sites": [["Na", "1a", 0, 0, 0], ["Na", "1e", 0.5, 0.5, 0], ["Pu", "1f", 0, 0.5, 0.5], ["Hf", "1g", 0.5, 0, 0.5], ["S", "2m", 0.2688, 0, 0.7297], ["S", "2n", 0.2783, 0.5, 0.2788]], "relaxed_in": "r²SCAN", "before_relaxation": {"source": "a calculated one from the Alexandria database", "space_group": "P2/m", "cell": {"a": 6.723, "b": 3.842, "c": 7.06, "beta": 108.3}, "sites": [["Na", "1a", 0, 0, 0], ["Na", "1e", 0.5, 0.5, 0], ["Pu", "1f", 0, 0.5, 0.5], ["Hf", "1g", 0.5, 0, 0.5], ["S", "2m", 0.2632, 0, 0.7265], ["S", "2n", 0.2769, 0.5, 0.2795]]}}, "notes_on_the_results": {"notes": ["Through its 6 S, Na1 shares edges with 6 Na, 4 Pu and 2 Hf, and corners with 6 Hf. Through its 6 S, Na2 shares edges with 6 Na, 2 Pu and 4 Hf, and corners with 6 Pu. Through its 6 S, Pu shares edges with 6 Na, 2 Pu and 4 Hf, and corners with 6 Na. Through its 6 S, Hf shares edges with 6 Na, 4 Pu and 2 Hf, and corners with 6 Na.", "The formation energy is relative to bcc Na, distorted δ-Pu (not its usual form, antiferromagnetic in r²SCAN, unlike the real metal), hcp Hf and orthorhombic S₈.", "Spin–orbit coupling's change in the states at the Fermi level is so large that it may come from a sharp peak in the density of states, and is then unreliable."]}, "run_times": {"relaxation_and_ground_state": ["The learned potential PET-OMat, first guess at the structure, which DFT may not use (8 atoms): 6 s on 4 vCPUs (AMD EPYC).", "r²SCAN single point (8 atoms, 54 k-points, spin-polarised): 14 s on 4 vCPUs (AMD EPYC).", "r²SCAN single point, 23 runs (spin-polarised): from 19 s (8 atoms, 240 k-points, light settings) to 3.7 min (32 atoms, 160 k-points) on 16 vCPUs (Intel Xeon), summing to 23 min.", "r²SCAN relaxation, 2 runs (spin-polarised): 2.6 min (8 atoms, 240 k-points, 7 steps) and 3.6 min (32 atoms, 160 k-points, 4 steps) on 16 vCPUs.", "r²SCAN single point with band energies (32 atoms, 160 k-points, bands at 107 k-points, spin-polarised): 7.3 min on 16 vCPUs (Intel Xeon).", "r²SCAN single point with density of states (32 atoms, 36 k-points, 288-point k-mesh for the density of states, spin-polarised): 2.3 min on 16 vCPUs (Intel Xeon).", "r²SCAN+SOC single point with density of states (32 atoms, 36 k-points, 288-point k-mesh for the density of states): 48 min on 16 vCPUs (Intel Xeon).", "Together these used 23 vCPU-hours."]}}